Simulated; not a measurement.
{"formula": "AgF", "space_group": "Fm-3m", "property": "the electronic and static permittivities, Born charges and optical vibrations at Γ", "method": {"name": "the dielectric response, starting from the crystal as relaxed in B3LYP", "program": "our DFT code", "run_in": "B3LYP", "as_run": ["Our DFT code calculated the response to a field and the vibrations at Γ by perturbation theory in B3LYP, for the relaxed crystal."], "by_quantity": ["birefringence: B3LYP, of the electrons alone, at long wavelengths; in size", "refractive index: B3LYP, of the electrons alone, at long wavelengths"], "in_general": "Perturbation theory gives the electronic permittivity and, except in most magnets, the Born charges. Where it can't take the ground state's functional, another stands in. Harmonic vibrations give the ions' part. Against measurements, r²SCAN's electronic permittivity was typically 5% off (HSE06's 2%), at worst 31% high or 66% low, and the top frequency 3%. Across 120 crystals, r²SCAN's static permittivity was typically 4% off below 20, and 21% above. Our DFT code gives the electrons' response and force constants. A repeat uses VASP. Our own scripts take slopes where runs give only forces or Berry phases, impose symmetry and sum rules, find the modes, and apply Gonze and Lee's formulas."}, "notes": ["Our DFT code calculated the response to a field and the vibrations at Γ by perturbation theory in B3LYP, for the relaxed crystal."], "structure": {"cell": {"a": 5.055}, "sites": [["Ag", "4a", 0, 0, 0], ["F", "4b", 0.5, 0.5, 0.5]], "relaxed_in": "B3LYP", "starting_structure": "a measured one from the Crystallography Open Database"}, "values": {"electronic_permittivity": 3.23, "static_permittivity": 11.8, "refractive_index": 1.798, "birefringence": 0, "lowest_optical_vibration_at_Γ_in_cm⁻¹": 148, "highest_vibration_at_Γ_without_the_longitudinal_shift_in_cm⁻¹": 148, "highest_vibration_at_Γ_with_the_longitudinal_shift_in_cm⁻¹": 281}, "notes_on_the_results": {"notes": ["Electronic permittivity ε∞, with the ions held: 3.23. Well below the gap and above the vibrations, the mean gives a refractive index of 1.798.", "Born charges in e, as means over directions: Ag +1.40, F −1.40.", "Static permittivity, with the ions free and the cell held: 11.8. The ions' part comes from the vibration at 148 cm⁻¹, whose kinetic energy is 85% F and 15% Ag.", "Optical vibrations at Γ, without the longitudinal shift, in cm⁻¹: 148* (×3). Those marked * are infrared-active. With the field that a long polar wave brings, the highest frequency in any direction is 281 cm⁻¹."]}, "run_times": {"this_calculation": ["Our DFT code, B3LYP DFPT Γ-point phonons with their ground state (2 atoms, 9×9×9 k-mesh): 90 s on 16 vCPUs (Intel Xeon).", "Our DFT code, B3LYP single point (2 atoms, 6×6×6 k-mesh): 18 s on 16 vCPUs (Intel Xeon).", "Our DFT code, B3LYP DFPT permittivity and Born charges with their ground state (2 atoms, 6×6×6 k-mesh): 32 s on 16 vCPUs (Intel Xeon).", "Together these used 37 vCPU-minutes."]}}